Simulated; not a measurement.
{"formula": "K4BaSi3O9", "space_group": "Ama2", "property": "band gap", "method": {"name": "HSE06, without phonons or spin–orbit coupling, but for the values that name the coupling", "program": "dft"}, "notes": ["HSE06's band edges were sought on its k-mesh, at points where the ground state's bands lie at or near their edges, and where its own levels pointed to a narrower gap. So a place that symmetry doesn't fix is usually taken from those bands, and is only rough.", "Coordinates of k are in the reciprocal axes of the conventional cell."], "structure": {"cell": {"a": 11.141, "b": 8.117, "c": 11.974}, "sites": [["K", "4a", 0, 0, 0], ["K", "4a", 0, 0, 0.4725], ["K", "4b", 0.25, 0.0496, 0.6876], ["K", "4b", 0.25, 0.2422, 0.9696], ["Ba", "4b", 0.25, 0.0033, 0.2255], ["Si", "4b", 0.25, 0.2725, 0.4274], ["Si", "8c", 0.0266, 0.3028, 0.246], ["O", "4a", 0, 0, 0.7172], ["O", "4b", 0.25, 0.0814, 0.4619], ["O", "4b", 0.25, 0.4079, 0.5235], ["O", "8c", 0.0856, 0.2248, 0.1362], ["O", "8c", 0.0923, 0.2782, 0.7971], ["O", "8c", 0.132, 0.3065, 0.3452]], "relaxed_in": "r²SCAN", "starting_structure": "a calculated one from the Materials Project"}, "values": {"band_gap_eV": 6.04, "gap_type": "indirect, but nearly direct", "valence_top_at": "near k = (0, 0.42, 0)", "conduction_bottom_at": "Γ", "least_direct_gap_eV": 6.05, "least_direct_gap_at": "Γ", "band_gap_with_spin_orbit_eV": 6.04}, "ground_state": {"method": "r²SCAN", "program": "dft", "energy_above_hull_meV_per_atom": 0, "band_gap_eV": 5.01, "magnetic_order": "none"}, "notes_on_the_results": {"notes": ["Spin–orbit coupling doesn't change the gap in r²SCAN on this structure, and so is taken not to change HSE06's."], "on_the_method": {"known_error": "In our tests on 19 crystals other than halides to which it gave over 6 eV, HSE06 missed the measured gap, mostly an edge of absorption, by 0.65 eV on average, and was usually too narrow."}}, "run_times": {"this_property": ["HSE06 single point with band energies (34 atoms, 16 k-points, bands at 4 k-points): 85 s on 16 vCPUs (AMD EPYC).", "r²SCAN+SOC single point with band energies (34 atoms, 18 k-points, with a search for the band edges over many further k-points): 2.4 min on 16 vCPUs (AMD EPYC).", "Together these used 61 vCPU-minutes.", "Of these, the runs added for a study of the band edges with spin–orbit coupling (methods run: r²SCAN+SOC) used 39 vCPU-minutes.", "A calculation may also rest on runs that weren't added for it."]}}